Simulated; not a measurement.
{"film": "amorphous GeO₂", "gas": "H₂O", "method": "Plane-wave PAW DFT in VASP 6.6.1, at Γ, in fixed periodic cells with one neutral molecule or atom of the gas. The learned potential PET-MAD-S 1.6, with D3, proposed the sites and paths, and chose the optimiser's steps. Any structure here was then relaxed on r²SCAN+rVV10's own forces, with a cutoff of 400 eV and VASP's standard PAW datasets for most non-metals. Those settings also gave the vibrations, and leave multiple bonds such as N₂'s about 1% too long. Energies are single points at those structures, with more accurate datasets and a cutoff of 600 eV, in r²SCAN+rVV10, rev-vdW-DF2, PBE0-D3(BJ) and r²SCAN. The last lacks long-range dispersion, and any of them may prefer another site or path than the first's. Spin is assumed to be absent. Energies have no zero-point or thermal term, unless they say so.", "cells": "The film is modelled by 6 periodic cells, with no surface, which were chosen from 11 for a low energy and a wide gap. First the learned potential PET-MAD-S 1.6 quenched them from the melt at a median of about 60 K/ps, with springs to keep hot anions from pairing. r²SCAN, in an earlier build of our DFT code, then aged each by keeping whichever of over 100 local disturbances lowered it, and r²SCAN+rVV10 relaxed it to zero stress. This case tried 5 of them, with their atoms relaxed again in VASP.", "check_against_measurements": "This case has no verdict of its own. r²SCAN+rVV10's medians, with zero-point energy, were compared with measurements by marks that were set beforehand. Plain, melt-quenched amorphous SiO₂ passes, against silica glass. For He, Ne, H₂, O₂, Ar and N₂ the barriers to diffusion are off by 0.11 eV (14%) on average, and the permeabilities, at 200 to 1,000 °C, by a factor of 5. With Kr too, the permeabilities' activation energies are off by 0.16 eV (19%). Ar's barriers are too high, and O₂'s and N₂'s too low. SiO₂ of ordinary density that was built by bond switching is too open: its permeabilities are about 30 times too high, and their activation energies just miss their mark of 25%. A looser set of four barriers to diffusion, whose real films may differ from these cells, is off by 44%, and misses its mark of 35%. He's in amorphous ZrSiO₄ is within 1%, and water's is too low by under 10% in SiO₂ and by about a quarter in porous SiCOH, but H₂'s in hydrogenated carbon is six times too high. Against membranes that probably have pores or defects, with no mark, the activation energies of He and H₂ in SiC:H are six to eight times too high, and in the most methylated SiCOH, He's is about 20% too high and CO₂'s a third of the measured one. So a deposited film may pass a gas far more easily than these cells do.", "known_errors": "These are of the barrier to permeation in r²SCAN+rVV10, with percentages of the values' mean size. A case's cells scatter by 0.42 eV (37%) on average, as a standard deviation, so a median of five is itself rough. In cells of 22 films, nearly all of light elements, eight k-points or single points in a second code (our DFT code) each moved it by under 0.01 eV (under 1%) on average. Relaxing at the final settings moved it by 0.02 eV (1%), mostly through one cell that fell by a fifth. In the learned potential, eight copies of the cell with one molecule lowered it by 0.04 eV (3%) on average, and by up to 0.12 eV, in the 20 that converged. A harder search from another seed gave the same value, to 0.03 eV, in 24 of 28 cells, a lower one in two, a higher one in one, and no path in one. ", "film_alone": {"atoms_in_a_cell": {"Ge": 36, "O": 72}, "density_g_per_cm3": 3.62, "median_gap_at_Γ_eV": {"r²SCAN+rVV10": 3.68, "rev-vdW-DF2": 3.05, "PBE0-D3(BJ)": 5.77, "r²SCAN": 3.72}}, "definitions": "A cell's path is the lowest that was found on which the gas can go on without end, in any one direction, through the periodic film. A window is a narrow place between two voids, and a top is a maximum of the energy along a path. The barrier to permeation is the highest top's energy minus the free gas's, and is negative where the whole path lies below that. The barrier to diffusion is that top's energy minus the cell's lowest site's, for a gas that has come to equilibrium among the sites. The gas has to stay whole, with no new covalent bond, though it may bind to a metal's ion, and H₂O, NH₃, HF and H₂ to any cation. Nothing here includes pinholes, cracks, grain boundaries, pores wider than a cell or transport after a reaction, any of which can carry far more in a real film. The potential searched the windows, dropping any hop in which the gas reacts, and it alone shows that a path joins up. DFT converged those of its tops that could be the highest, and their rivals, and then relaxed to both sides of the highest. A ring is a loop of the film's bonds at that top. The gas is followed in straight lines from the top to the minima on both sides, and may cross the smallest ring well before or after the top, which counts only if that ring is still whole. A larger ring is also named if one was found around the gas at the top. A top's lowest vibration is taken for the one along the path, and is left out. The gas's vibrations are harmonic, with the film held. One whose force constant is negative or under 0.05 eV/Å² is listed as soft, and is raised to that wherever it's used. The film's strain energy is that of its atoms as they stand, with the gas taken away, minus the relaxed film's. Two of the film's atoms count as bonded up to 0.33 Å beyond their covalent radii's sum, but not a metal to a metal, Si or Ge, nor two cations that only share an edge. A bond is listed as broken or made only if their distance also changes by more than 0.5 Å.", "cells_with_a_value": 5, "doubts": ["Some of these results are doubtful; see the notes after them."], "median_barrier_to_permeation_eV": {"r²SCAN+rVV10": -0.2, "rev-vdW-DF2": 0.0, "PBE0-D3(BJ)": -0.01, "r²SCAN": 0.02}, "methods_with_dispersion_agree_on_that": {"on_the_sign": true, "spread_eV": 0.2, "as_a_percent_of_r²SCAN+rVV10's": 100}, "median_barrier_to_diffusion_eV": {"r²SCAN+rVV10": 0.73, "rev-vdW-DF2": 0.78, "PBE0-D3(BJ)": 0.68, "r²SCAN": 0.76}, "r²SCAN+rVV10's_medians_with_the_gas's_zero-point_energy_eV": {"permeation": -0.1, "diffusion": 0.7}, "rough_permeability": {"about": "By transition-state theory at each cell's highest top alone: (kT/h) × (q_top/q_gas) × exp(−E/kT) × L²/(3V) ÷ RT. E is the barrier to permeation with no zero-point energy, L the path's repeat and V the cell's volume. q_top is the partition function of the gas's vibrations there, less the lowest, and q_gas the free ideal gas's in a unit volume, both from the bottoms of their wells. Every method takes r²SCAN+rVV10's vibrations. For a dilute gas, the flux through a film is this times the difference in pressure, divided by the thickness. It leaves out other paths and tops, tunnelling, the film's own motion and any change in the film on heating. It's therefore uncertain by a power of ten at best, and by many where the barrier is high, the film is cold or the cells differ. At 25 °C the median cell's lowest site would be half full at about 1e-1 Pa, above which the gas isn't dilute and this may not hold.", "median_log10_of_mol_per_m_s_Pa": {"25 °C": {"r²SCAN+rVV10": -13.5, "rev-vdW-DF2": -16.9, "PBE0-D3(BJ)": -16.5, "r²SCAN": -17.3}, "200 °C": {"r²SCAN+rVV10": -14.1, "rev-vdW-DF2": -16.4, "PBE0-D3(BJ)": -16.0, "r²SCAN": -16.6}, "400 °C": {"r²SCAN+rVV10": -14.4, "rev-vdW-DF2": -16.1, "PBE0-D3(BJ)": -15.7, "r²SCAN": -16.1}}, "r²SCAN+rVV10's_in_each_cell": {"25 °C": [-12.9, -10.7, -15.6, -13.5, -13.5], "200 °C": [-13.9, -12.0, -15.3, -14.3, -14.1], "400 °C": [-14.3, -12.6, -15.0, -14.6, -14.4]}}, "by_cell": {"cell 1": {"search": "The potential tried 73 windows and relaxed 96 hops among 69 sites, in 63,476 force calls. The path repeats after 12.4 Å. DFT was run at 4 of its 12 tops, and at 7 of rival paths.", "highest_top": {"energy_above_the_free_gas_eV": {"r²SCAN+rVV10": -0.24, "rev-vdW-DF2": -0.07, "PBE0-D3(BJ)": -0.09, "r²SCAN": -0.03}, "r²SCAN+rVV10": {"it_is": "a converged saddle", "zero-point_energy_above_the_free_gas's_eV": 0.11, "gas's_wavenumbers_per_cm": [170, 270, 350, 560, 650, 1600, 3670, 3780], "gas's_bonds_Å": [0.97, 0.972], "nearest_contacts_Å": "H···O 1.89, H···O 2.20, H···O 2.35, H···O 2.44, H···O 2.47, O···Ge 2.75", "gas's_Bader_charge": 0.01, "from_its_centre_to_the_untouched_film's_nearest_atom_Å": 2.18, "film's_largest_move_Å": "O 0.55", "film's_strain_energy_eV": 0.37, "film's_bonds_changed": "none", "gas's_atoms_from_its_centre_Å": "O 0.06 -0.01 0.00; H -0.48 0.05 -0.80; H -0.55 0.14 0.74", "film's_atoms_within_4_Å_of_that_centre": "O 1.03 -0.34 -2.36; O 0.78 2.10 1.43; O -2.13 -0.52 1.54; Ge 0.99 2.57 -0.25; O -0.38 2.42 -1.36; O -2.45 -1.17 -1.13; Ge -2.45 -1.92 0.47; O 2.41 1.83 -0.96; O 1.13 -2.88 -0.86; Ge 0.95 -2.09 -2.42; Ge 2.43 0.72 -2.33; O -1.28 -3.17 0.77; Ge 1.90 1.80 2.72; O 1.25 0.40 3.55; Ge 0.27 -3.81 0.35; O -1.28 0.97 -3.53; O 3.90 -0.37 0.41"}}, "barrier_to_diffusion_eV": {"r²SCAN+rVV10": 0.69, "rev-vdW-DF2": 0.74, "PBE0-D3(BJ)": 0.65, "r²SCAN": 0.72}, "the_step_across_that_top_in_r²SCAN+rVV10": {"gas's_move_Å": 2.1, "film's_largest_move_Å": 0.8, "smallest_ring_found_that_the_gas_passes_through": "Ge₉O₉", "larger_ring_found_around_the_gas_at_the_top": "Ge₁₁O₁₁", "top_above_the_minima_on_its_two_sides,_at_the_relaxations'_settings_eV": [0.46, 0.44]}}, "cell 2": {"search": "The potential tried 73 windows and relaxed 93 hops among 68 sites, in 66,566 force calls. The path repeats after 16.2 Å. DFT was run at 6 of its 11 tops, and at 10 of rival paths.", "highest_top": {"energy_above_the_free_gas_eV": {"r²SCAN+rVV10": -0.28, "rev-vdW-DF2": -0.23, "PBE0-D3(BJ)": -0.22, "r²SCAN": -0.13}, "r²SCAN+rVV10": {"it_is": "a converged saddle", "zero-point_energy_above_the_free_gas's_eV": 0.06, "gas's_wavenumbers_per_cm": [120, 160, 190, 260, 410, 1620, 3730, 3860], "gas's_bonds_Å": [0.966, 0.969], "nearest_contacts_Å": "H···O 1.99, H···O 2.62, H···O 2.74, O···O 2.84, H···Ge 3.03, H···Ge 3.20", "gas's_Bader_charge": 0.0, "from_its_centre_to_the_untouched_film's_nearest_atom_Å": 2.72, "film's_largest_move_Å": "O 0.10", "film's_strain_energy_eV": 0.07, "film's_bonds_changed": "none", "gas's_atoms_from_its_centre_Å": "O -0.04 -0.02 0.05; H 0.15 0.87 -0.29; H 0.44 -0.61 -0.54", "film's_atoms_within_4_Å_of_that_centre": "O -1.32 -2.44 0.14; O -2.40 0.01 1.61; O 0.93 2.52 -1.09; O 2.74 0.50 -1.52; Ge -2.51 -1.69 1.21; O 2.07 -1.06 2.66; Ge 2.65 2.25 -1.31"}}, "barrier_to_diffusion_eV": {"r²SCAN+rVV10": 0.73, "rev-vdW-DF2": 0.66, "PBE0-D3(BJ)": 0.65, "r²SCAN": 0.7}}, "cell 3": {"search": "The potential tried 70 windows and relaxed 76 hops among 79 sites, in 48,465 force calls. The path repeats after 20.0 Å. DFT was run at 2 of its 13 tops, and at 9 of rival paths.", "highest_top": {"energy_above_the_free_gas_eV": {"r²SCAN+rVV10": -0.02, "rev-vdW-DF2": 0.18, "PBE0-D3(BJ)": 0.15, "r²SCAN": 0.21}, "r²SCAN+rVV10": {"it_is": "a converged saddle", "zero-point_energy_above_the_free_gas's_eV": 0.09, "gas's_wavenumbers_per_cm": [150, 210, 270, 510, 560, 1660, 3660, 3780], "gas's_bonds_Å": [0.968, 0.972], "nearest_contacts_Å": "H···O 1.84, H···O 1.94, H···O 2.28, H···O 2.41, H···Ge 2.54, O···O 2.74", "gas's_Bader_charge": -0.02, "from_its_centre_to_the_untouched_film's_nearest_atom_Å": 2.43, "film's_largest_move_Å": "O 0.35", "film's_strain_energy_eV": 0.24, "film's_bonds_changed": "none", "gas's_atoms_from_its_centre_Å": "O -0.04 0.05 -0.03; H 0.69 -0.45 -0.43; H -0.06 -0.31 0.88", "film's_atoms_within_4_Å_of_that_centre": "O 0.83 -1.38 -2.13; O -0.15 0.00 2.69; O -2.15 -0.89 -1.50; O 2.72 -0.12 0.54; O -1.35 -2.34 0.91; O 0.66 2.43 1.49; Ge -0.66 1.66 2.36; O -2.19 1.28 1.58; Ge -0.88 -1.54 -2.54; Ge -2.72 -1.81 -0.11; O 1.09 1.23 -3.10; Ge 1.92 -0.32 -3.05; Ge 3.44 0.87 -0.69; O 0.15 3.38 -1.38; O 2.63 2.40 -0.93; Ge 0.37 3.74 0.34; Ge 1.51 2.72 -2.26; Ge 1.24 -0.44 3.65; O 1.33 -3.63 0.53; Ge -0.39 -3.81 0.81; O 2.44 -1.44 2.82"}}, "barrier_to_diffusion_eV": {"r²SCAN+rVV10": 0.73, "rev-vdW-DF2": 0.78, "PBE0-D3(BJ)": 0.68, "r²SCAN": 0.76}, "the_step_across_that_top_in_r²SCAN+rVV10": {"gas's_move_Å": 0.0}}, "cell 4": {"search": "The potential tried 71 windows and relaxed 65 hops among 84 sites, in 51,108 force calls. The path repeats after 11.9 Å. DFT was run at 10 of its 15 tops, and at 4 of rival paths.", "highest_top": {"energy_above_the_free_gas_eV": {"r²SCAN+rVV10": -0.2, "rev-vdW-DF2": 0.0, "PBE0-D3(BJ)": 0.04, "r²SCAN": 0.02}, "r²SCAN+rVV10": {"it_is": "a converged saddle", "zero-point_energy_above_the_free_gas's_eV": 0.1, "gas's_wavenumbers_per_cm": [210, 230, 330, 560, 660, 1550, 3680, 3770], "gas's_bonds_Å": [0.971, 0.972], "nearest_contacts_Å": "H···O 1.93, H···O 2.22, O···Ge 2.29, O···O 2.63, H···O 2.66, H···Ge 2.68", "gas's_Bader_charge": 0.04, "from_its_centre_to_the_untouched_film's_nearest_atom_Å": 2.01, "film's_largest_move_Å": "O 0.81", "film's_strain_energy_eV": 0.56, "film's_bonds_changed": "none", "gas's_atoms_from_its_centre_Å": "O -0.06 0.01 0.03; H 0.44 -0.82 0.11; H 0.51 0.59 -0.51", "film's_atoms_within_4_Å_of_that_centre": "Ge -2.06 0.16 -1.08; O -1.06 1.42 -1.85; O 2.25 -1.28 -0.39; O -2.57 0.64 0.53; O -1.78 -1.50 -1.54; O -0.65 0.33 2.81; O 1.71 1.82 1.60; Ge 1.06 0.62 2.75; O 1.80 -0.94 2.39; Ge -2.17 0.97 2.20; O -0.71 3.34 0.29; Ge 3.06 -1.03 1.18; Ge 1.73 -2.77 -1.18; O 0.81 -2.27 -2.58; Ge -1.38 3.06 -1.30; O 0.67 -3.61 -0.05; Ge -0.94 -2.32 -2.84"}}, "barrier_to_diffusion_eV": {"r²SCAN+rVV10": 1.16, "rev-vdW-DF2": 1.21, "PBE0-D3(BJ)": 1.18, "r²SCAN": 1.18}, "the_step_across_that_top_in_r²SCAN+rVV10": {"gas's_move_Å": 0.8, "film's_largest_move_Å": 0.3, "top_above_the_minima_on_its_two_sides,_at_the_relaxations'_settings_eV": [0.18, 0.07]}}, "cell 5": {"search": "The potential tried 74 windows and relaxed 99 hops among 87 sites, in 71,620 force calls. The path repeats after 19.8 Å. DFT was run at 7 of its 16 tops, and at 1 of rival paths.", "highest_top": {"energy_above_the_free_gas_eV": {"r²SCAN+rVV10": -0.19, "rev-vdW-DF2": 0.04, "PBE0-D3(BJ)": -0.01, "r²SCAN": 0.04}, "r²SCAN+rVV10": {"it_is": "a converged saddle", "zero-point_energy_above_the_free_gas's_eV": 0.11, "gas's_wavenumbers_per_cm": [220, 260, 300, 680, 750, 1570, 3630, 3760], "gas's_bonds_Å": [0.97, 0.974], "nearest_contacts_Å": "H···O 1.86, H···O 2.11, H···O 2.15, H···O 2.49, O···O 2.60, H···Ge 2.63", "gas's_Bader_charge": 0.01, "from_its_centre_to_the_untouched_film's_nearest_atom_Å": 2.26, "film's_largest_move_Å": "O 0.37", "film's_strain_energy_eV": 0.29, "film's_bonds_changed": "none", "gas's_atoms_from_its_centre_Å": "O -0.06 -0.04 0.00; H 0.03 0.93 0.02; H 0.85 -0.37 -0.03", "film's_atoms_within_4_Å_of_that_centre": "O 1.88 1.60 -0.84; O -0.33 -1.83 1.87; O -0.88 2.37 -0.75; Ge 0.45 -0.41 2.57; O 2.00 -0.21 1.72; O -2.63 -0.13 0.99; Ge -1.99 -1.77 1.27; O -0.67 0.97 2.73; Ge 1.59 0.81 -2.38; O -0.10 0.69 -2.90; O -0.67 -2.20 -1.97; O 1.92 -0.91 -2.22; Ge -1.43 1.59 -2.23; Ge -2.41 0.91 2.40; O -2.91 0.73 -1.86; Ge 0.72 -1.97 -2.98; O -2.40 -2.86 -0.01; Ge -1.26 -3.59 -1.11"}}, "barrier_to_diffusion_eV": {"r²SCAN+rVV10": 0.76, "rev-vdW-DF2": 0.85, "PBE0-D3(BJ)": 0.76, "r²SCAN": 0.77}, "the_step_across_that_top_in_r²SCAN+rVV10": {"gas's_move_Å": 2.7, "film's_largest_move_Å": 0.7, "smallest_ring_found_that_the_gas_passes_through": "Ge₈O₈", "larger_ring_found_around_the_gas_at_the_top": "Ge₉O₉", "top_above_the_minima_on_its_two_sides,_at_the_relaxations'_settings_eV": [0.03, 0.46]}}}, "notes_on_the_results": {"doubts": ["The relaxations from the two sides of cell 2's highest top ended in about the same place, so DFT hasn't shown what it joins.", "In cell 2, r²SCAN+rVV10 confirmed no saddle at 1 of the path's tops, and slid well aside and below the proposal there, so the value may be too low.", "The search in cell 2 stopped at its limit, so a lower path is more likely to have been missed there.", "Across cell 3's highest top the gas's centre moves only 0.0 Å, so there it only turns or shifts, and a lower path may avoid that.", "The search in cell 3 stopped at its limit, so a lower path is more likely to have been missed there.", "In cell 4, r²SCAN+rVV10 confirmed no saddle at 1 of the path's tops, and slid well aside and below the proposal there, so the value may be too low.", "The search in cell 4 stopped at its limit, so a lower path is more likely to have been missed there.", "The search in cell 5 stopped at its limit, so a lower path is more likely to have been missed there."]}, "run_times": ["r²SCAN+rVV10 relaxation and vibrations of the free gas, in VASP (3 atoms): 507 s on 16 vCPUs (Intel Xeon).", "single points in r²SCAN+rVV10, then rev-vdW-DF2, then r²SCAN, then PBE0-D3(BJ), in VASP, 16 runs (3 to 111 atoms): 158 to 6,526 s each on 16 vCPUs (AMD EPYC, Intel Xeon).", "r²SCAN+rVV10 relaxation of the film alone, in VASP, 13 runs (108 atoms): 609 to 3,081 s each on 16 vCPUs (AMD EPYC, Intel Xeon).", "the search for sites and paths with the learned potential PET-MAD-S 1.6, 5 runs (111 atoms): 7,670 to 10,960 s each on 16 vCPUs (AMD EPYC, Intel Xeon).", "r²SCAN+rVV10 relaxation of the gas at a site, in VASP, 18 runs (111 atoms): 342 to 1,290 s each on 16 vCPUs (AMD EPYC, Intel Xeon).", "r²SCAN+rVV10 search for the saddle at a top, in VASP, 60 runs (111 atoms): 655 to 10,164 s each on 16 vCPUs (AMD EPYC, Intel Xeon).", "r²SCAN+rVV10 relaxations from both sides of the highest top, in VASP, 5 runs (111 atoms): 2,373 to 4,978 s each on 16 vCPUs (AMD EPYC, Intel Xeon).", "single points in r²SCAN+rVV10, in VASP, 10 runs (108 atoms): 459 to 1,058 s each on 16 vCPUs (AMD EPYC, Intel Xeon).", "r²SCAN+rVV10 vibrations of the gas in the held film, in VASP, 10 runs (111 atoms): 1,681 to 3,172 s each on 16 vCPUs (AMD EPYC, Intel Xeon)."]}